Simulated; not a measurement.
{"formula": "Ba2InSbSe5", "space_group": "Cmc2_1", "property": "point defect", "of": {"defect": "In on Sb's site"}, "method": {"name": "r²SCAN+rVV10 supercell at one k-point, searched from several starting structures in PBEsol, corrected for its size, and set against HSE06's band edges", "program": "VASP 6.6.1, with our DFT code for the band edges and the permittivity, and pydefect 0.10.1 for the correction"}, "notes": ["Charges from 0 to −2 were calculated, in a supercell of 54 atoms whose images lie 11.5 Å apart. There, at one mean-value k-point, away from Γ, VASP relaxed nine defect structures with PBEsol, and then, with r²SCAN+rVV10, the best at each charge that the defect held. A relaxation stops, often at its first step in the second functional, once it is predicted to gain under 4 meV more in the first or 8 meV in the second, and that gain is counted. One that runs out of steps may have up to 50 meV left. The size correction (after Kumagai and Oba) uses a static permittivity taken as 15 to over 200 by axis. In our DFT code's perturbation theory with r²SCAN a polar vibration is imaginary, at 38i cm⁻¹, so the crystal has no static permittivity of its own, and that vibration is taken as real and very soft.", "The remaining notes are on the crystal's structure and ground state.", "Without spin–orbit coupling, a narrow gap in r²SCAN+rVV10 of a compound of Sb, Te, Hg or Tl can be too wide as well as too narrow."], "caution": "Some of these results are doubtful; see the notes after them.", "values": {"host_band_gap_eV": 1.48, "stable_charges": [0, -2], "further_charges_may_be_stable": true, "transition_levels": [{"charges": "0/-2", "above_valence_band_eV": 1.36, "below_conduction_band_eV": 0.12}], "formation_energy_with_fermi_level_at_valence_band_top_eV": {"0": 0.25, "-1": 1.68, "-2": 2.97}, "formation_energy_with_fermi_level_in_mid_gap_eV": 0.25, "growth_for_these_energies": {"favours_the_defect": "most", "chemical_potentials_from_elements_at_0_K_eV": {"In": -1.04, "Sb": 0.0}, "in_equilibrium_with": ["solid Ba₂In₂Se₅ from the Materials Project"]}, "opposite_growth": {"chemical_potentials_from_elements_at_0_K_eV": {"In": -1.23, "Sb": 0.0}, "in_equilibrium_with": ["solid BaSe from the Materials Project", "solid BaSb₂Se₄ from the Materials Project"], "adds_to_formation_energy_eV": 0.19}, "capture_of_a_carrier": {"charge_before": -2, "captures": "hole", "zero_phonon_line_eV": 1.29, "relaxation_energy_eV": 0.59, "mean_phonon_energy_meV": 15, "huang_rhys_factor": 39.8, "classical_barrier_to_nonradiative_capture_eV": 0.2, "emission_peak_if_radiative_eV": 0.7, "emission_width_at_300_K_eV": 0.42}}, "structure": {"cell": {"a": 4.304, "b": 19.022, "c": 13.157}, "sites": [["Ba", "4a", 0, 0.1134, 0], ["Ba", "4a", 0, 0.1297, 0.3788], ["In", "4a", 0, 0.4393, 0.2418], ["Sb", "4a", 0, 0.218, 0.6658], ["Se", "4a", 0, 0.0439, 0.6306], ["Se", "4a", 0, 0.2836, 0.0252], ["Se", "4a", 0, 0.3104, 0.3213], ["Se", "4a", 0, 0.3545, 0.687], ["Se", "4a", 0, 0.4963, 0.9121]], "relaxed_in": "r²SCAN+rVV10", "starting_structure": "a measured one from the Crystallography Open Database"}, "ground_state": {"method": "r²SCAN+rVV10", "program": "our DFT code", "energy_above_hull_meV_per_atom": 0, "magnetic_order": "none"}, "notes_on_the_results": {"notes": ["By its imaginary polar vibration the perfect crystal would distort at 0 K, and these numbers are for the undistorted form.", "Aligned by the mean electrostatic potential, HSE06's valence-band top lies 0.19 eV below r²SCAN+rVV10's, and its conduction-band bottom 0.18 eV above r²SCAN+rVV10's, whose gap is 1.10 eV with the supercell's settings. These values leave out spin–orbit coupling, which narrows the ground state's gap by 0.03 eV. Unless it is said below, a deep level stays put while those edges move, so its depth changes by that edge's shift.", "The level (0/−2) takes more than one electron at once, but there the charge −1 lies 0.07 eV higher, so near that a negative U isn't shown.", "At a charge of −2, it has 5 Se at 2.86 to 3.14 Å, where Sb had 5 Se at 2.61 to 3.02 Å. At a charge of 0, it has 5 Se at 2.59 to 2.83 Å, where Sb had 5 Se at 2.61 to 3.02 Å.", "At a charge of −2 the defect can capture a hole from the valence-band top, which frees 1.29 eV. The atoms then move, by 5.2 amu^½ Å in mass-weighted distance, and give 0.59 eV to phonons, so the emission peaks at 0.70 eV. Of that relaxation, 0.20 eV is the correction for the cell's size, mostly for the ions' polarisation beyond it. The motion and its forces are only those within the cell. By the forces that set off that motion, the phonons' mean energy is 15 meV, and so the Huang–Rhys factor is 40. That makes the band 0.22 eV wide at half its height in the cold, and 0.42 eV at 300 K. The two states' parabolas cross 0.20 eV up, which is the classical barrier to capture without light. Any error in HSE06's gap passes into these energies. This capture is at the level (−1/−2), 1.29 eV above the valence-band top and 0.19 eV below the conduction-band bottom. That isn't among the levels above, since the state at a charge of −1 misses being stable by 0.07 eV where it comes nearest. In that state, with one unpaired electron and 42% of the atoms' spin on one In, it has 5 Se at 2.67 to 2.96 Å, where Sb had 5 Se at 2.61 to 3.02 Å. Stiff modes rule the phonons' mean energy, so the Huang–Rhys factor is a lower bound. In our tests in GaN, this method's emission peaks were 0.15 to 0.9 eV too low.", "No run was made at a positive charge, since the search stops where PBEsol shows no level of the defect's own for more holes, so such a state isn't ruled out. That near the conduction-band bottom, and at so high a charge, (0/−2) may not lie in the gap at all, given the error of the correction for the cell's size. Not every starting structure settled in the search for a distortion that traps a hole at a charge of −2, so a lower state at a charge of −1 may have been missed.", "These further numbers aren't settled. At a charge of −1 the search for a trapped hole found one that is bound by 1.14 eV, but its level reached the gap's other edge, where this method can't follow it. The distortion that traps the hole costs 0.24 eV, so that its light would peak at 0.10 eV.", "The level (0/−2) lies inside r²SCAN's own conduction band, and would leave the gap if it moved with that edge to HSE06's. Only the nearest neighbours are listed, so longer bonds may be left out."], "on_the_method": {"known_error": "This sort of defect wasn't checked systematically, but donors' levels deeper than 0.1 eV were 0.4 eV from measured ones on average, and anion vacancies' 0.6 eV; formation energies were 0.5 eV off for Schottky and Frenkel pairs, nearly all in halides, and a like calculation of neutral oxygen vacancies was 0.8 eV off."}}, "run_times": {"this_property": ["Our DFT code, r²SCAN single point, 2 runs (18 atoms): 50 s (20 k-points) and 2.4 min (80 k-points) on 4 vCPUs (Intel Xeon).", "Our DFT code, r²SCAN single point with band energies, 2 runs (18 atoms, 20 k-points): 12 s (bands at 21 k-points) and 18 s (bands at 49 k-points) on 16 vCPUs (AMD EPYC).", "Our DFT code, r²SCAN single point with band energies (18 atoms, 20 k-points, bands at 17 k-points): 2.0 min on 4 vCPUs (Intel Xeon).", "Our DFT code, HSE06 single point with band energies (18 atoms, 40 k-points, bands at 2 k-points): 6.8 min on 32 vCPUs (AMD EPYC).", "Our DFT code, r²SCAN single point with band energies (18 atoms, 60 k-points, bands at 4 k-points): 43 s on 4 vCPUs (AMD EPYC).", "Our DFT code, r²SCAN DFPT Γ-point phonons, permittivity and Born charges with their ground state (18 atoms, 40 k-points, further k-points of its own for the field's response): 3.2 min on 16 vCPUs (AMD EPYC).", "Our DFT code, r²SCAN DFPT Γ-point phonons with their ground state (18 atoms, 120 k-points): 3.2 min on 16 vCPUs (AMD EPYC).", "pydefect, finite-size charge corrections, 16 runs: 3 to 6 s each on 4 vCPUs (Intel Xeon), summing to 58 s.", "Its runs, timed or not, include those on the perfect crystal, and any on an element, but not those behind its hull of competing phases."]}}